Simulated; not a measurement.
{"formula": "Nb3Te4", "space_group": "P6_3/m", "property": "dilute substitutional solute", "of": {"solute": "Cu"}, "method": {"name": "r²SCAN+rVV10 supercell, relaxed in a fixed cell and corrected for its strain", "program": "dft", "known_error": "In pure non-magnetic metals, plain r²SCAN missed 22 measured heats of solution by 0.13 eV on average and up to 0.5, 32 changes of volume by 0.6 Å³ and up to 3.8, with transition metals' the worst, and 18 bindings with a vacancy by 0.07 eV and up to 0.2, and all three heats at saturation were 0.3 to 0.7 eV too high; no compound was checked."}, "notes": ["One atom of Cu took the place of one of Nb or Te in a supercell of 56 atoms that repeats every 10.7 Å, and the atoms were relaxed in the fixed cell. Each of three unlike sites was calculated.", "An element's sites are numbered in the order in which the structure lists them.", "The values leave out spin–orbit coupling."], "caution": "The crystal's structure or ground state is in some doubt; see the notes after the results.", "values": {"replaces": "Nb", "heat_of_solution_from_its_element_eV": 0.79, "chemical_potential_of_the_replaced_atom_for_that_heat_from_its_element_eV": -0.65, "heat_of_solution_at_saturation_eV": 0.79, "change_of_volume_Å3_per_solute_atom": 6.5}, "structure": {"cell": {"a": 10.734, "c": 3.649}, "sites": [["Nb", "6h", 0.4889, 0.1018, 0.25], ["Te", "2c", "1/3", "2/3", 0.25], ["Te", "6h", 0.337, 0.2723, 0.25]], "relaxed_in": "r²SCAN+rVV10", "starting_structure": "a measured one from the Crystallography Open Database"}, "ground_state": {"method": "r²SCAN+rVV10", "program": "dft", "energy_above_hull_meV_per_atom": 0, "magnetic_order": "none"}, "notes_on_the_results": {"notes": ["Its heat of solution on Nb is 0.79 eV, counted from fcc Cu (space group Fm-3m). That is for the growth of the host that favours the solute most, with a chemical potential, counted from the element at 0 K, of −0.65 eV for Nb, in equilibrium with solid NbTe₂ from the Materials Project. The heat would be 1.59 eV on Te1 and 2.30 eV on Te2, in the growth that favours each. So those differences needn't be site preferences. The Cu prefers the site of Nb to that of Te1 by 1.15 eV where the host is grown poorest in Nb, and the site of Nb to that of Te1 by 0.32 eV where it is poorest in Te. None of the compounds of Cu that were calculated would form first in that growth, so the heat at saturation is the same. The higher the heat at saturation, the less dissolves.", "With the Cu on Nb, relaxing moves the nearest atoms: 6 Te by between 0.24 Å inwards and 0.05 Å outwards; 2 Nb by 0.21 Å outwards. The Cu ends 0.73 Å off the site, and as nearest neighbours has 3 Te at 2.51 Å and 2 Nb at 2.76 Å. By the cell's stress and the host's bulk modulus, each atom of Cu would swell the crystal by 6.5 Å³, or 25% of a mean atom's volume. The Cu has next to no moment.", "On Te1 the Cu would change the volume by −11.5 Å³, and has 6 Nb at 2.86 Å. On Te2 it would change the volume by −6.7 Å³, and has 4 Nb at 2.63 to 3.09 Å.", "No site between the atoms was calculated. Each cell was relaxed again after the Cu had been pushed 0.3 Å off its place, so that no symmetry could hold it. That gained no more than 0.02 eV. A lower form may still have been missed. Zero-point motion and the entropy of vibrations are left out.", "The remaining notes are on the crystal's structure and ground state.", "Learned potentials relaxed some other structures of this formula and put them higher, and DFT didn't calculate them, so one may still be lower."]}, "run_times": {"this_property": ["Choice of a supercell: 2 s on 16 vCPUs (AMD EPYC).", "r²SCAN+rVV10 single point (14 atoms, 576 k-points): 27 s on 16 vCPUs (AMD EPYC).", "r²SCAN+rVV10 single point, 8 runs: from 14 s (14 atoms, 576 k-points) to 3.8 min (56 atoms, 144 k-points) on 16 vCPUs (AMD EPYC), summing to 14 min.", "r²SCAN+rVV10 relaxation in a fixed cell, 9 runs (56 atoms, 18 k-points): from 40 s (5 steps) to 2.2 min (9 steps) on 16 vCPUs (AMD EPYC), summing to 13 min.", "Together these used 7.4 vCPU-hours.", "Its runs, timed or not, include those on the perfect crystal, but not any shared ones behind its elements' energies and its competing phases."]}}